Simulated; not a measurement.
{"formula": "Li3In2(PO4)3", "space_group": "R-3", "property": "Bader charges", "method": {"name": "r²SCAN, with Bader's analysis of the density", "program": "our DFT code", "known_error": "In our tests on over 100 crystals, our DFT code's and VASP's mean charges of an element differed by 0.01 e in the median, and by about 0.3 e at most, in perchlorates, where our DFT code's match a calculation with all the electrons."}, "notes": ["Sites are numbered by element in the order of the structure's list, and are given only where an element's atoms differ by 0.05 e or more.", "A Bader charge is not an oxidation state: in a salt it's usually smaller, and in an alloy it also counts how the atoms share the space.", "Our own script averages the atoms' charges, and gives any maximum of the density on a bond between two like atoms of a non-metal or metalloid to those atoms.", "The remaining notes are on the crystal's structure and ground state.", "The gap in r²SCAN is typically 20 to 30% too narrow, by our tests."], "structure": {"cell": {"a": 8.535, "c": 23.322}, "sites": [["Li", "18f", 0.0193, 0.3781, 0.2137], ["In", "6c", 0, 0, 0.1544], ["In", "6c", 0, 0, 0.3539], ["P", "18f", 0.0007, 0.7033, 0.2489], ["O", "18f", 0.0051, 0.7988, 0.3033], ["O", "18f", 0.0652, 0.8388, 0.5878], ["O", "18f", 0.0783, 0.5684, 0.8654], ["O", "18f", 0.0931, 0.5645, 0.563]], "relaxed_in": "r²SCAN", "starting_structure": "a calculated one from the Materials Project"}, "values": {"mean_charges_e": {"Li": 0.91, "In": 2.12, "P": 3.88, "O": -1.55}, "charges_of_unlike_sites_e": {"In1": 2.08, "In2": 2.17}, "mean_basin_volumes_Å3": {"Li": 3.2, "In": 11.4, "P": 2.8, "O": 16.2}}, "ground_state": {"method": "r²SCAN", "program": "our DFT code", "energy_above_hull_meV_per_atom": 8, "magnetic_order": "none"}, "notes_on_the_results": {"notes": ["The basins leave out 4% of the cell, where the density is under 0.001 electrons per bohr³."]}, "run_times": {"this_property": ["Our DFT code, r²SCAN single point with Bader charges (40 atoms, 98 k-points): 20 s on 16 vCPUs (AMD EPYC)."]}}